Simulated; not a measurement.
{"formula": "LaMnAs2", "space_group": "P4/nmm", "property": "orbital make-up of the electronic states", "method": {"name": "r²SCAN, with Löwdin's projections of the states", "program": "our DFT code", "known_error": "In our tests on 61 crystals, our DFT code and VASP agreed within 0.05 eV on a centre and 1 point on a share nine times in ten, but another choice of orbitals often changes a share by 10 to 60% of itself, and typically moves a centre by 0.1 eV, or by 0.3 for an early metal's d and 0.7 for a metal's p."}, "notes": ["Our DFT code projects the states on free atoms' orbitals, made orthogonal by Löwdin's method, and our own script averages over energy, so counts and shares are approximate.", "A shell's centre is the mean energy of the middle 80% of its filled states, over all its element's atoms, and its marks are the means around their 10% and 90% points. Its count includes its share of the bonds, so a formally empty shell has one too.", "Energies are from the Fermi level, and states are counted down to −12 eV, or −17 for La 5d, As 4s and As 4p. A shell may have gaps between its marks, so its centre is a mean and needn't be a level. Weight in a distant band can pull a mark far out, and the centre too.", "Densities of states are of both spins, and are converged to about 5%, except beside narrow peaks and in dips. Those at the Fermi level are averaged over about 0.1 eV, so beside a steep edge they take in its tail.", "The rest of the states lies in shells that aren't named, such as most elements' outer s, or in no orbital, as between the atoms. Most metals' empty p shells aren't projected on, so their neighbours' counts and shares take in part of that weight.", "The d shell of La is wide enough to take in part of the neighbours' states, so its weight in the filled states and at the Fermi level can be too high.", "The f shell of La is empty in the free atom, so its count is mixed in from other states, and its weight in the filled states and at the Fermi level depends much on the projection.", "The remaining notes are on the crystal's structure and ground state.", "A non-collinear magnetic order, of which none was calculated, may be lower.", "r²SCAN can give a metal moments that are too large, or that the real one lacks, and can choose the wrong order."], "caution": "The crystal's structure or ground state is in some doubt; see the notes after the results.", "values": {"filled_shells": {"La 5d": {"electrons_per_atom": 2.1, "centre_eV": null, "lower_mark_eV": null, "upper_mark_eV": -0.7}, "La 4f": {"electrons_per_atom": 0.2, "centre_eV": -2.11, "lower_mark_eV": -5.8, "upper_mark_eV": -0.3}, "Mn 3d": {"electrons_per_atom": 5.6, "centre_eV": -3.23, "lower_mark_eV": -4.7, "upper_mark_eV": -1.2}, "As 4s": {"electrons_per_atom": 1.6, "centre_eV": -11.09, "lower_mark_eV": -12.1, "upper_mark_eV": -7.3}, "As 4p": {"electrons_per_atom": 3.7, "centre_eV": -3.19, "lower_mark_eV": -5.2, "upper_mark_eV": -1.4}}, "states_at_the_fermi_level_per_eV_per_atom": 0.38, "mean_states_per_eV_per_atom_in_ranges_from_the_fermi_level": {"−1.5 to 0 eV": 0.34, "−0.3 to 0 eV": 0.42, "0 to 0.3 eV": 0.36, "0 to 1.5 eV": 0.6}, "shares_at_the_fermi_level_percent": {"Mn 3d": 36, "La 5d": 25, "As 4p": 23, "La 4f": 5, "As 4s": 2, "the rest": 9}, "states_at_the_fermi_level_per_eV_per_atom_of_its_element": {"La 5d": 0.37, "La 4f": 0.077, "Mn 3d": 0.54, "As 4s": 0.016, "As 4p": 0.17}}, "structure": {"origin_choice": 2, "cell": {"a": 4.064, "c": 10.679}, "sites": [["La", "2c", 0.25, 0.25, 0.2777], ["Mn", "2a", 0.75, 0.25, 0], ["As", "2b", 0.75, 0.25, 0.5], ["As", "2c", 0.25, 0.25, 0.8506]], "relaxed_in": "r²SCAN", "starting_structure": "a calculated one from the Alexandria database"}, "ground_state": {"method": "r²SCAN", "program": "our DFT code", "energy_above_hull_meV_per_atom": 96, "magnetic_order": "antiferromagnetic"}, "notes_on_the_results": {"notes": ["Part of La 5d lies far down, among the s bands, which pull its lower mark down to −9.6 eV, and can pull its centre too, which comes out at −3.18 eV, so neither is given as a value.", "Within 1.5 eV of the Fermi level the density of states, per eV and atom and averaged over about 0.1 eV, is highest (0.95) at the upper end of that range. Within 1.5 eV of the Fermi level it is lowest (0.14) at −1.00 eV.", "The remaining notes are on the crystal's structure and ground state.", "In its magnetic order, a distortion strains the crystal by up to 0.9% and shifts atoms by up to 0.04 Å, which is averaged out in the structure that is given."]}, "run_times": {"this_property": ["Our DFT code, r²SCAN single point with density of states (16 atoms, 180 k-points, 768-point k-mesh for the density of states, spin-polarised): 91 s on 16 vCPUs (Intel Xeon)."]}}